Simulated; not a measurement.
{"formula": "AsSeS", "space_group": "P2_1", "property": "Bader charges", "method": {"name": "r²SCAN+rVV10, with Bader's analysis of the density", "program": "our DFT code", "known_error": "In our tests on over 100 crystals, our DFT code's and VASP's mean charges of an element differed by 0.01 e in the median, and by about 0.3 e at most, in perchlorates, where our DFT code's match a calculation with all the electrons."}, "notes": ["A Bader charge is not an oxidation state: in a salt it's usually smaller, and in an alloy it also counts how the atoms share the space.", "Our own script averages the atoms' charges, and gives any maximum of the density on a bond between two like atoms of a non-metal or metalloid to those atoms.", "The remaining notes are on the crystal's structure and ground state.", "The gap in r²SCAN+rVV10 is typically 20 to 30% too narrow, by our tests."], "caution": "The crystal's structure or ground state is in some doubt; see the notes after the results.", "structure": {"cell": {"a": 6.556, "b": 7.584, "c": 6.626, "beta": 103.28}, "sites": [["As", "2a", 0.2211, 0, 0.3052], ["As", "2a", 0.2375, 0.5078, 0.1132], ["Se", "2a", 0.1043, 0.4035, 0.6061], ["Se", "2a", 0.3041, 0.6287, 0.7955], ["S", "2a", 0.1144, 0.0592, 0.9633], ["S", "2a", 0.3796, 0.7331, 0.324]], "relaxed_in": "r²SCAN+rVV10", "starting_structure": "a calculated one from the Alexandria database"}, "values": {"mean_charges_e": {"As": 0.75, "Se": -0.16, "S": -0.59}, "mean_basin_volumes_Å3": {"As": 22.5, "Se": 29.6, "S": 28.1}}, "ground_state": {"method": "r²SCAN+rVV10", "program": "our DFT code", "energy_above_hull_meV_per_atom": 82, "magnetic_order": "none"}, "notes_on_the_results": {"notes": ["The remaining notes are on the crystal's structure and ground state.", "The crystal's relaxation moved far from the starting structure."]}, "run_times": {"this_property": ["Our DFT code, r²SCAN+rVV10 single point with Bader charges (12 atoms, 126 k-points): 15 s on 16 vCPUs (AMD EPYC)."]}}